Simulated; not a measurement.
{"formula": "Sr3IrO6", "space_group": "R-3", "property": "lattice thermal conductivity", "of": {"temperature_K": 300}, "method": {"name": "the phonons' Boltzmann equation with three-phonon, four-phonon and isotope scattering but none by spins, and wave-like tunnelling between branches, on forces from r²SCAN", "program": "The DFT code, phono3py 4.13 and FourPhonon 1.3, with our own scripts for the force constants", "known_error": "In our test of r²SCAN near 300 K on 44 crystals that are bonded in three dimensions, it lay typically 13% above single crystals' measured values and 50% above polycrystals', and one in ten was off by a factor of 2. None of those was a metal or a magnet, or held hydrogen."}, "notes": ["The crystal is taken as perfectly ordered, and any mixing of its elements on one kind of site, as in a solid solution, would usually lower the conductivity, and greatly if their masses differ widely.", "The conductivity is a mean over directions, for the perfect lattice as it is at 0 K, whether or not that survives to this temperature.", "The force constants were fitted to the forces in 70 randomly displaced supercells, with Born charges found by perturbation theory with PBEsol+U, on the crystal as relaxed in that, with a U of 2.5 eV on Ir.", "The forces are those of the ferrimagnetic state that was calculated, at 0 K. Heat that the spins carry is left out, and so is their scattering of phonons. That scattering would lower the lattice's part, above all where the spins are disordered. In our test at 300 K, MnF₂, MnO and MnTe, and NiO and Fe₂O₃ with a U, came out at 0.7 to 1.4 times their measured conductivities, but Cr₂O₃ at 3.4 times.", "The strongest bonds set the cubic forces' share, which says little of a loosely held atom.", "The carriers' medians are weighted by the heat that each mode carries, and that of the free path needn't be the product of the other two. These medians follow whichever modes still carry the heat, so more scattering can raise them.", "Branches are counted from the lowest at each wavevector.", "The phonons' mesh has 375 wavevectors, and a listed mode's share of the heat is that of all its equivalent wavevectors together. The modes nearest Γ also stand for the longer waves that the mesh misses, so their shares, and those of the lowest frequencies, depend on the mesh.", "Tunnelling between branches is in the conductivity, and is left out of the shares of the heat and of the medians.", "An element's sites are numbered in the order in which the structure lists them.", "The heat capacity and the diffusivity too are the vibrations' alone.", "Wavevectors q are in the reciprocal axes of the conventional cell.", "The values leave out spin–orbit coupling.", "The remaining notes are on the crystal's structure and ground state.", "With spin–orbit coupling a gap in r²SCAN is usually too narrow, so it needn't be nearer the real one than the gap without.", "The magnetic orders were compared without spin–orbit coupling, which is strong on Ir, and can change which is lowest.", "r²SCAN can choose the wrong magnetic order, or give one to a crystal that really has none."], "caution": "The crystal's structure or ground state is in some doubt; see the notes after the results.", "structure": {"cell": {"a": 9.841, "c": 11.389}, "sites": [["Sr", "18f", 0.0409, 0.27, 0.2039], ["Ir", "3a", 0, 0, 0], ["Ir", "3b", 0, 0, 0.5], ["O", "18f", 0.0261, 0.1724, 0.9014], ["O", "18f", 0.0255, 0.1768, 0.4059]], "relaxed_in": "r²SCAN", "starting_structure": "a calculated one from the Alexandria database"}, "values": {"conductivity_W_per_m_K": 5.7, "conductivity_by_axis_W_per_m_K": {"a": 6.0, "b": 6.0, "c": 5.0}, "isotopically_pure_conductivity_W_per_m_K": 5.7, "conductivity_in_100_nm_grains_W_per_m_K": 3.2, "conductivity_by_axis_within_one_100_nm_grain_W_per_m_K": {"a": 3.4, "b": 3.4, "c": 2.8}, "frequency_below_which_heat_is_carried_in_100_nm_grains_cm-1": {"50%": 56, "90%": 142}, "percent_of_heat_by_the_lowest_three_branches_in_100_nm_grains": 70, "lattice_thermal_diffusivity_mm2_per_s": 2.7, "isochoric_heat_capacity_MJ_per_m3_K": 2.12, "heat_carriers": {"median_free_path_nm": 68, "median_speed_km_per_s": 2.5, "median_lifetime_ps": 26, "percent_of_heat_capacity_that_carries_half_the_heat": 0.58}, "frequency_below_which_heat_is_carried_cm-1": {"50%": 45, "90%": 105}, "percent_of_heat_by_frequency_cm-1": {"0 to 20": 7, "20 to 40": 29, "40 to 60": 34, "60 to 80": 13, "80 to 100": 6, "100 to 120": 3, "120 to 140": 2, "140 to 160": 2, "over 160": 4}, "percent_of_heat_by_branch": {"1": 24, "2": 30, "3": 29, "4": 3, "5": 2, "6": 2, "7 to 60": 11}, "modes_that_carry_the_most_heat": [{"branch": 3, "at": "q = (1/5, 0, 0)", "equivalent_wavevectors": 6, "frequency_cm-1": 41, "speed_km_per_s": 5.1, "lifetime_ps": 43, "percent_of_heat": 8.4}, {"branch": 2, "at": "q = (1/5, 0, 0)", "equivalent_wavevectors": 6, "frequency_cm-1": 22, "speed_km_per_s": 2.8, "lifetime_ps": 99, "percent_of_heat": 5.9}, {"branch": 3, "at": "q = (0, 1/5, 1/5)", "equivalent_wavevectors": 6, "frequency_cm-1": 48, "speed_km_per_s": 4.8, "lifetime_ps": 33, "percent_of_heat": 4.7}, {"branch": 3, "at": "q = (1/5, 0, 1/5)", "equivalent_wavevectors": 6, "frequency_cm-1": 48, "speed_km_per_s": 4.8, "lifetime_ps": 26, "percent_of_heat": 3.7}, {"branch": 1, "at": "q = (1/5, 0, 0)", "equivalent_wavevectors": 6, "frequency_cm-1": 17, "speed_km_per_s": 2.1, "lifetime_ps": 98, "percent_of_heat": 3.4}, {"branch": 2, "at": "q = (1/5, 0, 1/5)", "equivalent_wavevectors": 6, "frequency_cm-1": 26, "speed_km_per_s": 2.7, "lifetime_ps": 72, "percent_of_heat": 3.2}, {"branch": 3, "at": "q = (0, 0, 1/5)", "equivalent_wavevectors": 2, "frequency_cm-1": 27, "speed_km_per_s": 4.6, "lifetime_ps": 69, "percent_of_heat": 2.7}, {"branch": 1, "at": "q = (1/5, 0, 1/5)", "equivalent_wavevectors": 6, "frequency_cm-1": 23, "speed_km_per_s": 2.4, "lifetime_ps": 69, "percent_of_heat": 2.3}], "heat_capacity_weighted_anharmonic_linewidth_percent_of_frequency": 2.0, "cubic_forces_at_classical_thermal_displacements_percent_of_harmonic": 16, "four_phonon_percent_of_heat_carrying_phonons_scattering": 3, "tunnelling_percent_of_conductivity": 5}, "ground_state": {"method": "r²SCAN", "program": "dft", "energy_above_hull_meV_per_atom": 38, "magnetic_order": "ferrimagnetic"}, "notes_on_the_results": {"notes": ["The conductivity would be 3% higher without four-phonon scattering, and unchanged in the relaxation-time approximation.", "Our own correction for the longest sound waves, which phono3py's mesh samples poorly, gives 17% of the conductivity.", "The grains' walls are taken to scatter every phonon. The conductivity in grains includes 0.29 W/(m K) of tunnelling, which was calculated again with the walls' scattering added to the modes' widths. The values by axis within one grain include tunnelling.", "Tunnelling isn't calculated again for the mean values without four-phonon scattering and with one isotope of each element, but is held at 0.29 W/(m K).", "By the fitted force constants, the lowest optical mode at Γ is 86 cm⁻¹, with 44% of its kinetic energy on Ir (28% on Ir1 and 16% on Ir2), 42% on Sr and 14% on O; and the lowest mode of the waves that double the cell, at q = (1/2, 0, 1/2), is 53 cm⁻¹, with 52% of its kinetic energy on Sr, 33% on Ir (33% on Ir2) and 15% on O (13% on O2). A mode can be low because its atoms are heavy, so these shares needn't show which atom is held most loosely.", "A separate calculation of its harmonic spectrum, by frozen waves, found no imaginary mode at its own wavevectors.", "The remaining notes are on the crystal's structure and ground state.", "The crystal lies 38 meV per atom above another structure of this formula, one built by analogy with a form of Sr₃WO₆, in space group P1.", "Its opposed Ir moments are equal, as in an antiferromagnet, and it counts as ferrimagnetic only because no symmetry relates their sites.", "Without a U, the gap in r²SCAN of a compound with moments on an open d shell can be several times too narrow."]}, "run_times": {"this_property": ["Drawing of randomly displaced supercells: 2 s on 4 vCPUs (AMD EPYC).", "r²SCAN single point, 74 runs (spin-polarised): from 17 s (80 atoms, 4 k-points) to 96 s (100 atoms, 12 k-points) on 16 vCPUs (AMD EPYC), summing to 50 min.", "PBEsol+U single point (20 atoms, 32 k-points, spin-polarised): 19 s on 4 vCPUs (AMD EPYC).", "PBEsol+U single point (20 atoms, 128 k-points, spin-polarised): 13 s on 16 vCPUs (AMD EPYC).", "PBEsol+U relaxation (20 atoms, 54 k-points, spin-polarised, 5 steps): 13 s on 16 vCPUs (AMD EPYC).", "PBEsol+U single point with band energies, 2 runs (20 atoms, 128 k-points, spin-polarised): 15 s (bands at 20 k-points) and 21 s (bands at 78 k-points) on 16 vCPUs (AMD EPYC).", "PBEsol+U DFPT permittivity and Born charges with their ground state (20 atoms, 81 k-points, 100-point k-mesh for the field's response in a reduced basis, spin-polarised): 4.6 min on 16 vCPUs (AMD EPYC).", "phono3py and FourPhonon, phonon Boltzmann transport with three-phonon scattering and randomly sampled four-phonon processes, after a fit of force constants to given forces (20 atoms, 375 three-phonon q-points): 4.3 min on 16 vCPUs (Intel Xeon).", "Together these used 16 vCPU-hours."]}}